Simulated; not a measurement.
{"formula": "Ba3ZrIr2O9", "space_group": "P6_3/mmc", "property": "band gap", "method": {"name": "HSE06, without phonons or spin–orbit coupling, but for the values that name the coupling", "program": "dft", "known_error": "We have no test on such crystals, and in our tests on nine compounds of Pd, Pt or Ir without moments, none an oxide, fluoride or chloride, HSE06 missed the measured gap by 0.3 eV on average, either way."}, "notes": ["In our tests on eight semiconductors of Ru or Ir, HSE06's gaps were 0.3 eV wider than measured on average, and r²SCAN's were the nearer in six.", "The change that spin–orbit coupling makes to the gap is from HSE06 made self-consistent with it.", "The remaining notes are on the crystal's structure and ground state.", "The ground state's two gaps alone don't show whether spin–orbit coupling has inverted the bands."], "caution": "The crystal's structure or ground state is in some doubt; see the notes after the results.", "structure": {"cell": {"a": 5.81, "c": 14.306}, "sites": [["Ba", "2b", 0, 0, 0.25], ["Ba", "4f", "1/3", "2/3", 0.0939], ["Zr", "2a", 0, 0, 0], ["Ir", "4f", "1/3", "2/3", 0.664], ["O", "6h", 0.506, 0.012, 0.25], ["O", "12k", 0.1703, 0.3406, 0.583]], "relaxed_in": "r²SCAN", "starting_structure": "a calculated one from the Materials Project"}, "values": {"band_gap_eV": 1.06, "gap_type": "indirect", "valence_top_at": "M", "conduction_bottom_at": "Γ", "least_direct_gap_eV": 1.43, "least_direct_gap_at": "Γ", "band_gap_with_spin_orbit_eV": 1.18, "least_direct_gap_with_spin_orbit_eV": 1.5}, "ground_state": {"method": "r²SCAN", "program": "dft", "energy_above_hull_meV_per_atom": 0, "band_gap_eV": 0.0, "band_gap_with_spin_orbit_eV": 0.15, "magnetic_order": "none"}, "notes_on_the_results": {"notes": ["The structure was relaxed as a metal's, since r²SCAN leaves it no gap.", "The remaining notes are on the crystal's structure and ground state.", "The ground state's bands, in r²SCAN, touch or overlap only slightly, and that functional can close a real gap."]}, "run_times": {"this_property": ["HSE06 single point with band energies, 3 runs (30 atoms): from 43 s (18 k-points, bands at 2 k-points) to 72 s (50 k-points, bands at 4 k-points) on 16 vCPUs (AMD EPYC), summing to 2.8 min.", "HSE06+SOC single point (30 atoms, 32 k-points): 5.2 min on 32 vCPUs (AMD EPYC).", "Together these used 3.5 vCPU-hours."]}}